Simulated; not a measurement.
{"formula": "SnSiO3", "space_group": "R-3", "property": "spin–orbit splittings at the band edges", "method": {"name": "r²SCAN with spin–orbit coupling", "program": "dft", "known_error": "In our tests on 11 semiconductors with no atom heavier than tellurium, r²SCAN's split-off energies were typically 5% under the measured ones (in Carrier and Wei, arXiv:cond-mat/0403409), while its gaps are usually too narrow, and its spin splittings have had only one test against measurement (Sakano et al., arXiv:1205.3005)."}, "notes": ["The bands, and so the gap, were made self-consistent with spin–orbit coupling, with no atom moved.", "The crystal has an inversion, which with time reversal keeps every level twofold, so no band's spins are split.", "Coordinates of k are in the reciprocal axes of the conventional cell.", "The remaining notes are on the crystal's structure and ground state.", "The gap in r²SCAN+rVV10 is typically 20 to 30% too narrow, by our tests."], "caution": "The crystal's structure or ground state is in some doubt; see the notes after the results.", "values": {"r²SCAN_gap_without_the_coupling_eV": 1.87, "r²SCAN_gap_with_the_coupling_eV": 1.86, "valence_top_at": "Γ", "conduction_bottom_at": "near k = (0.33, 0.29, 0.42)", "valence_spin_splitting_meV": 0, "valence_spin_splitting_coefficient_α_eV_Å": 0, "conduction_spin_splitting_meV": 0, "conduction_spin_splitting_coefficient_α_eV_Å": 0}, "structure": {"cell": {"a": 4.69, "c": 20.961}, "sites": [["Sn", "6c", 0, 0, 0.1043], ["Si", "6c", 0, 0, 0.3333], ["O", "18f", 0.0003, 0.3714, 0.0466]], "relaxed_in": "r²SCAN+rVV10", "starting_structure": "a calculated one from the Open Quantum Materials Database"}, "ground_state": {"method": "r²SCAN+rVV10", "program": "dft", "energy_above_hull_meV_per_atom": 50, "magnetic_order": "none"}, "notes_on_the_results": {"notes": ["Without the coupling, neither edge is a threefold level that lies clear of the other bands, so no split-off energy is given.", "The remaining notes are on the crystal's structure and ground state.", "Another structure of this formula, one from the Materials Project in space group P2/c, lies 12 meV per atom below the crystal."]}, "run_times": {"this_property": ["r²SCAN single point, 2 runs (10 atoms): 7 s (81 k-points) and 10 s (320 k-points) on 4 vCPUs (AMD EPYC).", "r²SCAN single point with band energies, 3 runs (10 atoms, 81 k-points): from 8 s (bands at 41 k-points) to 11 s (bands at 38 k-points) on 4 vCPUs (AMD EPYC), summing to 29 s.", "r²SCAN+SOC single point with band energies (10 atoms, 81 k-points, with a search for the band edges over many further k-points): 9 s on 16 vCPUs (AMD EPYC).", "Together these used 5.5 vCPU-minutes."]}}